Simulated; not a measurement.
{"formula": "La3In4Ge", "space_group": "I4/mcm", "property": "surface energy and work function", "of": {"face": "(1 1 0)", "terminations": ["2 In, with La at 0.29 Å beneath it as cut", "La2In4, with 2 In at 1.75 Å beneath it as cut"]}, "method": {"name": "r²SCAN on a slab", "program": "dft", "known_error": "In our r²SCAN tests, work functions were 0.2 eV too low on average and up to 0.7 (37 faces of 16 crystals), and five elements' mean surface energies within 21% of measurement; compounds' are untested."}, "notes": ["The surface stress is rough: in our test on one face of a metal, it went from 0.8 to 1.9 N/m with the mesh and the thickness.", "The cut breaks 16.1 La–In (3.43 to 3.50 Å), 5.4 In–In (2.93 Å) and 2.7 La–Ge (3.24 Å) bonds per nm², besides 2.7 In–In (3.49 Å) contacts, for the two new faces together.", "The slab's two sides differ, so its energy and stress are their means, and any pair of numbers is in the order of the terminations.", "The slab is bare and stoichiometric. A learned potential (PET-OMat) chose its cut and starting positions, from which r²SCAN relaxed it, with its middle held. A reconstruction may have been missed, and no other thickness was tried."], "structure": {"cell": {"a": 8.683, "c": 12.168}, "sites": [["La", "4a", 0, 0, 0.25], ["La", "8h", 0.166, 0.666, 0], ["In", "16l", 0.1423, 0.6423, 0.3149], ["Ge", "4c", 0, 0, 0]], "relaxed_in": "r²SCAN", "starting_structure": "a calculated one from the Materials Project", "slab": {"atoms": 32, "thickness_A": 12.3, "surface_cell": {"a": 8.64, "b": 8.64, "gamma": 90.5}}}, "values": {"mean_surface_energy_J_per_m2": 0.95, "work_function_eV": [3.96, 3.83], "mean_tensile_surface_stress_averaged_over_directions_N_per_m": 1.6, "outer_atoms_move_out_from_slab_middle_A": [{"In": 0.11}, {"La": -0.3, "In": 0.12}]}, "ground_state": {"method": "r²SCAN", "program": "dft", "energy_above_hull_meV_per_atom": 10, "magnetic_order": "none"}, "notes_on_the_results": {"notes": ["Another cut of this face gives 0.93 J/m², as the mean of its two sides."]}, "run_times": {"this_property": ["The learned potential PET-OMat, first guess at the structure, which DFT may not use (16 atoms): 9 s on 4 vCPUs (AMD EPYC).", "The learned potential PET-OMat, screening and relaxations of candidate slabs, 3 runs (at most 112 atoms): from 87 s (1 face) to 8.3 min (12 faces) on 16 vCPUs (AMD EPYC), summing to 12 min.", "r²SCAN relaxation in a fixed cell, 5 runs (cell with vacuum): from 52 s (32 atoms, 25 k-points, 6 steps) to 5.2 min (64 atoms, 15 k-points, 9 steps) on 16 vCPUs (AMD EPYC), summing to 12 min.", "r²SCAN single point, 9 runs: from 43 s (16 atoms, 490 k-points) to 3.2 min (64 atoms, 28 k-points, cell with vacuum) on 16 vCPUs (AMD EPYC), summing to 14 min.", "Together these used 10 vCPU-hours.", "These runs were for 5 cuts of its faces together."]}}